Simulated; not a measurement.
{"formula": "Y6Au5Ga", "space_group": "Immm", "property": "optical response and colour of a metal", "method": {"name": "r²SCAN", "program": "dft", "known_error": "In our tests on 21 metals, its reflectance near 633 nm missed the measured one by 4 percentage points in the median, but by 19 to 28 in copper, TiN and AuAl₂, and in an earlier test by 38 in VN."}, "notes": ["The spectrum is that of independent particles, without local fields or spin–orbit coupling. The free electrons' damping isn't calculated, but taken as 0.1 eV. The transitions between bands are smeared by 0.1 eV, and their lifetimes, which would smooth peaks and dips, are left out.", "A reflectance is a flat surface's at normal incidence, and the colour is that of its mirror reflection in daylight. They and ε are means over polarisations. The film is free-standing and has that mean ε, and the sunlight is AM1.5G. The sphere is far smaller than the wavelength, and a value for a range is a mean over photon energy. The dip is the lowest clear local minimum from 390 to 750 nm, and its place is only rough.", "r²SCAN puts the filled d bands of Au too high, so any transitions from them begin too low, in a true metal by some tenths of an eV.", "The lowest plasmon is taken as the first energy at which ε₁ rises through zero with an ε₂ under 2, or under 5 if that zero is sharp. The strongest peak of energy loss can lie far higher. Over 8 eV ε₁ often grazes zero, so the plasmon can be many eV wide, and another zero could have counted. Its energy hasn't been tested against measurement."], "values": {"unscreened_plasma_energy_of_free_electrons_eV": 4.08, "least_unscreened_plasma_energy_over_polarisations_eV": 3.98, "polarisation_of_plasmon_and_onset": "none, as they are those of the mean ε", "lowest_plasmon_eV": 12.23, "interband_onset_eV": null, "reflectance_percent": {"450 nm": 39, "550 nm": 43, "633 nm": 47, "650 nm": 48}, "permittivity_at_633_nm": {"ε1": -2.1, "ε2": 10}, "dip_in_reflectance": {"wavelength_nm": 400, "reflectance_percent": 37}, "interband_ε2": {"0.5 eV": 72, "0.75 eV": 45, "1 eV": 23, "1.25 eV": 13, "1.5 eV": 11, "2 eV": 9.8, "3 eV": 8.8, "5 eV": 5.9}, "plasmonic_quality_−ε1/ε2_at_633_nm": 0.21, "colour_CIELAB": {"L*": 72, "a*": 1, "b*": 5, "C*": 5}, "sunlight_absorbed_by_an_opaque_piece_percent": 41, "daylight_through_a_10_nm_film_percent": 41, "width_of_hyperbolic_range_eV": 0.0, "absorption_of_a_small_sphere_in_water_um2_per_um3": {"400 to 700 nm": 24, "700 to 1350 nm": 8.3}, "mean_interband_ε2_from_800_to_2500_nm": 29}, "structure": {"cell": {"a": 5.062, "b": 7.207, "c": 15.183}, "sites": [["Y", "4g", 0, 0.2474, 0], ["Y", "8l", 0, 0.2509, 0.3326], ["Au", "2b", 0, 0.5, 0.5], ["Au", "4i", 0, 0, 0.1667], ["Au", "4j", 0.5, 0, 0.3391], ["Ga", "2c", 0.5, 0.5, 0]], "relaxed_in": "r²SCAN", "starting_structure": "a calculated one from the Alexandria database"}, "ground_state": {"method": "r²SCAN", "program": "dft", "energy_above_hull_meV_per_atom": 54, "magnetic_order": "none"}, "notes_on_the_results": {"notes": ["The free electrons' plasma energy is 4.08 eV (4.2 along a, 4.0 along b and 4.0 along c). The mean ε₁ first rises through zero at 2.45 eV, but with an ε₂ of 9.3 that is too damped to count as a plasmon. The lowest zero that is sharp, or has little loss, is the plasmon at 12.23 eV.", "Up to 8 eV, the mean ε₂ of the transitions between bands has a local peak of 7.6 at 5.5 eV. It is already over 1 at 0.3 eV, the lowest energy that is looked at, so no onset is given. A clear window, in which it stays under 1 just above the plasmon, is looked for only where the plasmon lies under 5 eV.", "At 633 nm, depending on the polarisation, it reflects 47% along a, 45% along b and 49% along c, a contrast of 4 points.", "Between 0.5 and 5 eV, a small sphere of it in water absorbs with its most prominent peak at 4.48 eV, where its cross-section for each volume is 61 μm² per μm³ and ε is −0.36 + 6.0i for the polarisation that absorbs most. The sphere's plasmon needs ε₁ near −3.5 and a small ε₂.", "From 5.87 eV to 6.15 eV, ε₁ is negative for one polarisation and positive for another, and that is the widest of several such stretches. But to count as hyperbolic it has to be larger in size than ε₂ in both, and no such range is 0.05 eV wide. Within that stretch it comes nearest at 6.04 eV, where ε is −0.35 + 7.1i along a, 0.22 + 6.9i along b and −0.12 + 7.2i along c."]}, "run_times": {"this_property": ["r²SCAN single point with independent-particle optics (12 atoms, 240 k-points, 120-point k-mesh for the optics, 197 bands, k·p interpolation between the k-points): 2.1 min on 4 vCPUs (AMD EPYC)."]}}